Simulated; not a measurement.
{"formula": "K4GeSe4", "space_group": "P-43n", "property": "point defect", "of": {"defect": "Se vacancy", "site": ["Se", "24i", 0.0984, 0.3472, 0.614]}, "method": {"name": "r²SCAN+rVV10 supercell at one k-point, searched from several starting structures in PBEsol, corrected for its size, and set against HSE06's band edges", "program": "VASP 6.6.1, with our DFT code for the band edges and the permittivity, and pydefect 0.10.1 for the correction", "known_error": "Seven anion vacancies' levels were 0.6 eV from measured ones on average; formation energies were 0.5 eV off for Schottky and Frenkel pairs, nearly all in halides, and a like calculation of neutral oxygen vacancies was 0.8 eV off."}, "notes": ["The remaining notes are on the crystal's structure and ground state.", "The gap in r²SCAN+rVV10 is typically 20 to 30% too narrow, by our tests."], "caution": "Some of these results are doubtful; see the notes after them.", "structure": {"cell": {"a": 13.19}, "sites": [["K", "8e", 0.1498, 0.1498, 0.1498], ["K", "24i", 0.089, 0.3507, 0.8677], ["Ge", "2a", 0, 0, 0], ["Ge", "6c", 0.25, 0.5, 0], ["Se", "8e", 0.3969, 0.3969, 0.3969], ["Se", "24i", 0.0984, 0.3472, 0.614]], "relaxed_in": "r²SCAN+rVV10", "starting_structure": "a calculated one from the Materials Project"}, "values": {"host_band_gap_eV": 3.23, "stable_charges": [2, 1, 0], "further_charges_may_be_stable": true, "transition_levels": [{"charges": "+2/+1", "above_valence_band_eV": 0.53, "below_conduction_band_eV": 2.7}, {"charges": "+1/0", "above_valence_band_eV": 1.12, "below_conduction_band_eV": 2.11}], "formation_energy_with_fermi_level_at_valence_band_top_eV": {"+2": -0.73, "+1": -0.2, "0": 0.93}, "formation_energy_with_fermi_level_in_mid_gap_eV": 0.93, "growth_for_these_energies": {"favours_the_defect": "most", "chemical_potentials_from_elements_at_0_K_eV": {"Se": -1.2}, "in_equilibrium_with": ["solid K₃GeSe₃ from the Materials Project", "solid K₂Se from the Materials Project"]}, "opposite_growth": {"chemical_potentials_from_elements_at_0_K_eV": {"Se": -0.09}, "in_equilibrium_with": ["solid K₂Se₃ from the Materials Project", "solid K₂GeSe₄ from the Materials Project"], "adds_to_formation_energy_eV": 1.11}, "unpaired_electrons": {"+2": 0, "+1": 1, "0": 0}, "capture_of_a_carrier": {"charge_before": 1, "captures": "electron", "zero_phonon_line_eV": 2.11, "relaxation_energy_eV": 0.81, "mean_phonon_energy_meV": 24, "huang_rhys_factor": 33.6, "classical_barrier_to_nonradiative_capture_eV": 0.52, "emission_peak_if_radiative_eV": 1.3, "emission_width_at_300_K_eV": 0.5}}, "ground_state": {"method": "r²SCAN+rVV10", "program": "our DFT code", "energy_above_hull_meV_per_atom": 0, "magnetic_order": "none"}, "notes_on_the_results": {"notes": ["Charges from +2 to 0 were calculated, in a supercell of 72 atoms whose images lie 13.2 Å apart. There, at one mean-value k-point, away from Γ, VASP relaxed six defect structures with PBEsol, and then, with r²SCAN+rVV10, the best at each charge that the defect held. A relaxation stops, often at its first step in the second functional, once it is predicted to gain under 4 meV more in the first or 8 meV in the second, and that gain is counted. One that runs out of steps may have up to 50 meV left. The size correction (after Kumagai and Oba) uses a static permittivity of 6.6. Of two sites it is on the one that is lowest at a charge of +2, by 0.03 eV in PBEsol. Its other charges were started only there, and on another site its levels may differ.", "Aligned by the mean electrostatic potential, HSE06's valence-band top lies 0.35 eV below r²SCAN+rVV10's, and its conduction-band bottom 0.26 eV above r²SCAN+rVV10's, whose gap is 2.62 eV with the supercell's settings. Unless it is said below, a deep level stays put while those edges move, so its depth changes by that edge's shift.", "At a charge of +2, its nearest Ge (at first 2.36 Å away) moves about 0.5 Å outwards. At a charge of +1, with one unpaired electron and 92% of the atoms' spin on one Ge and three Se, its nearest Ge (at first 2.36 Å away) moves about 0.1 Å inwards. At a charge of 0, its nearest Ge (at first 2.36 Å away) moves about 0.4 Å inwards.", "At a charge of +1 the defect can capture an electron from the conduction-band bottom, which frees 2.11 eV. The atoms then move, by 3.9 amu^½ Å in mass-weighted distance, and give 0.81 eV to phonons, so the emission peaks at 1.30 eV. Of that relaxation, 0.17 eV is the correction for the cell's size, mostly for the ions' polarisation beyond it. The motion and its forces are only those within the cell. By the forces that set off that motion, the phonons' mean energy is 24 meV, and so the Huang–Rhys factor is 34. That makes the band 0.33 eV wide at half its height in the cold, and 0.50 eV at 300 K. The two states' parabolas cross 0.52 eV up, which is the classical barrier to capture without light. Any error in HSE06's gap passes into these energies. Stiff modes rule the phonons' mean energy, so the Huang–Rhys factor is a lower bound. The electron is taken from its band's edge, though by this method it first traps itself in this crystal, by 0.49 eV, which would lower the zero-phonon line by as much. In our tests in GaN, this method's emission peaks were 0.15 to 0.9 eV too low.", "No run was made at a negative charge, since the search stops where PBEsol shows no level of the defect's own for more electrons, so such a state isn't ruled out.", "With the Fermi level less than 0.36 eV above the valence-band top its energy is below zero, so it would form until it had pushed the Fermi level back.", "By this method, the last hole at a charge of +2 is bound hardly more deeply, if at all, than one that traps itself in the perfect crystal, which gains 0.50 eV with its self-interaction avoided. So it may belong or pass to the host, and that charge may not be stable. HSE06 often makes so wide a gap too narrow, by a few tenths of an eV or, in the widest, by over 2 eV, so levels may lie further from one edge or both than is given, and one just inside the true gap may be missed. The edges' error also passes into the formation energies of charged states, and of those with a shallow or localised carrier."]}, "run_times": {"this_property": ["Our DFT code, r²SCAN single point (72 atoms, 4 k-points): 59 s on 4 vCPUs (Intel Xeon).", "Our DFT code, r²SCAN single point (72 atoms, 3×3×3 k-mesh): 55 s on 16 vCPUs (Intel Xeon).", "Our DFT code, r²SCAN single point with band energies, 4 runs (72 atoms): from 40 s (4 k-points, bands at 7 k-points) to 63 s (4 k-points, bands at 6 k-points) on 16 vCPUs (Intel Xeon), summing to 3.5 min.", "Our DFT code, HSE06 single point with band energies (72 atoms, 4 k-points, bands at 1 k-point): 46 min on 32 vCPUs (Intel Xeon).", "Our DFT code, r²SCAN DFPT Γ-point phonons, permittivity and Born charges with their ground state (72 atoms, 2×2×2 k-mesh, 4×4×4 k-mesh for the field's response in a reduced basis): 2.3 h on 32 vCPUs (Intel Xeon).", "pydefect, finite-size charge corrections, 8 runs: 2 to 3 s each on 4 vCPUs, summing to 17 s.", "Its runs, timed or not, include those on the perfect crystal, and any on an element, but not those behind its hull of competing phases."]}}